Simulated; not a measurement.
{"formula": "Co3Al2Si3O12", "space_group": "Ia-3d", "property": "relaxed structure and ground state", "method": {"name": "r²SCANh", "program": "dft", "in_general": "The crystal is relaxed with density functional theory in a plane-wave PAW code, using r²SCANh, a hybrid of r²SCAN with a tenth of exact exchange, with spin. DFT starts from a learned potential's guess (PET-MAD or PET-OMat) where that lies near the starting structure, and from the starting structure too where the guess goes far. A few collinear magnetic orders are tried wherever a moment survives, and the relaxation keeps the starting symmetry unless such an order lowers it. All this is at 0 K, for perfectly ordered crystals, without zero-point energy, spin–orbit coupling, a Hubbard U or long-range dispersion forces. Here r²SCAN relaxes each crystal first and searches its magnetic orders. r²SCANh then relaxes it again on a coarser k-mesh, and its energy is corrected to the usual mesh by the change that r²SCAN shows between the two. That leaves an error of about 2 meV per atom in an insulator, and up to 20 in a metal. Where both functionals give a crystal no moments and a gap of over 0.15 eV, and r²SCAN shows that the coarser mesh displaces its structure, that is corrected in the same way.", "caveats": ["The hcp Co that was compared keeps the crystal's symmetry. In our tests in HSE06, a state of its d orbitals with lower symmetry lay up to 0.11 eV per atom below that, though still above fcc Co."]}, "notes": ["The hcp Co that was compared keeps the crystal's symmetry. In our tests in HSE06, a state of its d orbitals with lower symmetry lay up to 0.11 eV per atom below that, though still above fcc Co."], "values": {"volume_Å3_per_atom": 9.29, "density_g_per_cm3": 4.53, "formation_energy_eV_per_atom": -2.637, "band_gap_eV": 4.1, "least_direct_gap_eV": 4.1, "magnetic_order": "antiferromagnetic", "net_spin_moment_μB_per_formula_unit": 0.0, "largest_atomic_spin_moment_μB": 2.68}, "structure": {"cell": {"a": 11.414}, "sites": [["Co", "24c", 0.125, 0, 0.25], ["Al", "16a", 0, 0, 0], ["Si", "24d", 0.375, 0, 0.25], ["O", "96h", 0.0338, 0.0517, 0.6529]], "relaxed_in": "r²SCANh", "starting_structure": "a measured one from the Crystallography Open Database", "before_relaxation": {"space_group": "Ia-3d", "cell": {"a": 11.46}, "sites": [["Co", "24c", 0.125, 0, 0.25], ["Al", "16a", 0, 0, 0], ["Si", "24d", 0.375, 0, 0.25], ["O", "96h", 0.0336, 0.0512, 0.6529]]}}, "measured": ["Measured at an unlisted temperature: a = 11.460 Å (Ross et al., American Mineralogist 81, 61, 1996; COD 9001715). The relaxed volume is 1.2% smaller. In the measured cell, the relaxed fractional coordinates put every atom within 0.01 Å of its measured place."], "notes_on_the_results": {"notes": ["Relaxed Co₃Al₂Si₃O₁₂: space group Ia-3d, 80 atoms in the primitive cell, 9.29 Å³ per atom, 4.53 g/cm³", "Neighbours: Co has 8 O (4 at 2.21 and 4 at 2.32 Å). Al has 6 O at 1.88 Å [AlO₆ octahedron]. Si has 4 O at 1.63 Å [SiO₄ tetrahedron, angles 101 to 114°]. O has 1 Si at 1.63 Å, 1 Al at 1.88 Å (Si–O–Al 130°) and 2 Co at 2.21 and 2.32 Å. The shortest Co–Si distance is 2.85 Å, Co–Al 3.19 Å, Al–Si 3.19 Å, Co–Co 3.49 Å and Si–Si 3.49 Å.", "Formation energy: −2.637 eV per atom, from ferromagnetic fcc Co (space group Fm-3m; r²SCANh puts this form 136 meV per atom lower than hcp Co), fcc Al (space group Fm-3m), Si (space group Fd-3m) and O₂ molecules.", "Magnetism: antiferromagnetic, with no net moment. Spins are parallel out to 3.49 Å, and opposed in all of the Co–Co pairs at 5.34 Å and in all at 5.71 Å. The moments within atomic spheres, whose radii are about 0.4 of each atom's shortest bond and so grow with it, are Co ±2.68, O ±0.05 μB. r²SCAN searched the magnetic orders from 21 collinear starts, and its best with opposed spins was then relaxed in r²SCANh, as were parallel spins. In r²SCANh it lies 1.4 meV per Co below them. In r²SCAN itself, the best order with opposed spins lies 2.4 meV per Co below parallel spins.", "r²SCAN had relaxed the crystal to 9.35 Å³ per atom.", "Band gap (r²SCANh): 4.10 eV, direct, at H. The conduction bands are as low at N, to within 0.01 eV. On this structure r²SCAN's gap is 2.30 eV, and direct."]}, "run_times": {"this_calculation": ["The learned potential PET-OMat, first guess at the structure, which DFT may not use (80 atoms): 12 s on 4 vCPUs (Intel Xeon).", "r²SCAN single point, 24 runs (80 atoms, spin-polarised): from 8 s (2×2×2 k-mesh, light settings) to 92 s (4×4×4 k-mesh) on 16 vCPUs, summing to 9.5 min.", "r²SCAN single point, 5 runs (80 atoms, 2×2×2 k-mesh): from 14 s (light settings) to 35 s (spin-polarised) on 4 vCPUs, summing to 2.0 min.", "r²SCAN relaxation (80 atoms, 3×3×3 k-mesh, spin-polarised, 6 steps): 28 s on 16 vCPUs (AMD EPYC).", "r²SCANh single point, 2 runs (80 atoms, 2×2×2 k-mesh, spin-polarised): 38 to 74 s each on 32 vCPUs (AMD EPYC).", "r²SCANh single point (80 atoms, 2×2×2 k-mesh, spin-polarised): 53 s on 16 vCPUs (AMD EPYC).", "PBEsol+U single point, 4 runs (80 atoms, 2×2×2 k-mesh, spin-polarised): 24 to 35 s each on 4 vCPUs, summing to 2.1 min.", "PBEsol+U search for the lowest filling of the orbitals, 2 runs (80 atoms, 2×2×2 k-mesh, spin-polarised, light settings): 92 s to 2.1 min each on 16 vCPUs (Intel Xeon).", "r²SCANh single point, 2 runs (80 atoms, 2×2×2 k-mesh, spin-polarised): 3.4 to 11 min each on 32 vCPUs.", "r²SCANh relaxation, 2 runs (80 atoms, 2×2×2 k-mesh, spin-polarised, 4 steps): 10 to 33 min each on 32 vCPUs (AMD EPYC).", "r²SCAN single point with band energies, 3 runs (80 atoms, 4×4×4 k-mesh, spin-polarised): from 74 s (bands at 22 k-points) to 2.7 min (bands at 11 k-points) on 16 vCPUs, summing to 5.8 min.", "Together these used 37 vCPU-hours."]}}